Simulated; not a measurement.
{"formula": "Ba2MnSe3", "space_group": "Cmcm", "property": "relaxed structure and formation energy", "method": {"name": "r²SCAN+rVV10", "program": "dft"}, "notes": ["A learned potential took the relaxation's first steps, and DFT finished it. No distortion of lower symmetry was looked for, except any that an order of spins or orbitals brings, so the crystal may be unstable against one.", "The hull is built from a list of measured and predicted phases of these elements, in the same method. Most of those were relaxed by a learned potential and then loosely by DFT, which in a few left the potential's cell as it was.", "In our tests the cohesive energies of 22 transition metals missed by 0.4 eV per atom on average, and a compound carries its elements' errors in proportion.", "A label such as Ba1 counts that element's sites, in the structure's order.", "The formation energy is relative to bcc Ba, antiferromagnetic δ-Mn (lower in r²SCAN+rVV10 than its usual form) and trigonal Se.", "Its gap is called direct or indirect in the zone of the magnetic cell, which is twice as large as the crystal's primitive cell and folds its bands.", "Without a U, the gap in r²SCAN+rVV10 of a compound with moments on an open d shell can be several times too narrow.", "r²SCAN+rVV10 can choose the wrong magnetic order, or give one to a crystal that really has none."], "caution": "Some of these results are doubtful; see the notes after them.", "values": {"formation_energy_eV_per_atom": -1.863, "energy_above_hull_meV_per_atom": 79, "cohesive_energy_eV_per_atom": 4.53, "band_gap_eV": 1.82, "gap_is_direct": true, "least_direct_gap_eV": 1.82, "density_g_per_cm3": 4.87, "volume_Å3_per_atom": 32.17, "magnetic_order": "antiferromagnetic", "kind_of_order_is_decided_in_this_method": true, "net_moment_μB_per_formula_unit": 0.0, "dimensions_of_bonding": 3, "is_polar": false, "nearest_neighbours_Å": {"Mn–Se": 2.5, "Ba–Se": 3.23}, "neighbours": {"Ba1": "6 Se (4 at 3.23 and 2 at 3.27 Å) [BaSe₆ octahedron, angles 80 to 100°]", "Ba2": "6 Se (4 at 3.30 and 2 at 3.37 Å) [BaSe₆ trigonal prism]", "Mn": "4 Se (2 at 2.50 and 2 at 2.62 Å) [MnSe₄ tetrahedron, angles 104 to 115°]", "Se1": "2 Mn at 2.62 Å (115° apart) and 4 Ba (2 at 3.27 and 2 at 3.37 Å)", "Se2": "1 Mn at 2.50 Å and 4 Ba (2 at 3.23 and 2 at 3.30 Å)"}, "shortest_distances_of_other_pairs_Å": {"Ba–Mn": 3.73}, "lowest_mixture_of_other_formulas": [{"formula": "BaSe", "space_group": "Fm-3m", "share_of_atoms": 0.667, "formation_energy_eV_per_atom": -2.395, "structure_is_from": "the Materials Project"}, {"formula": "MnSe", "space_group": "P6_3/mmc", "share_of_atoms": 0.333, "formation_energy_eV_per_atom": -0.93, "structure_is_from": "the Materials Project"}], "energy_above_that_mixture_meV_per_atom": 44}, "measured": ["Measured on Ba2MnSe3 (Pnma): volume 30.18 Å³/atom (diffraction)."], "structure": {"cell": {"a": 4.423, "b": 13.909, "c": 12.553}, "sites": [["Ba", "4a", 0, 0, 0], ["Ba", "4c", 0, 0.2519, 0.25], ["Mn", "4c", 0, 0.5361, 0.25], ["Se", "4c", 0, 0.9346, 0.25], ["Se", "8f", 0, 0.3535, 0.5933]], "relaxed_in": "r²SCAN+rVV10", "before_relaxation": {"source": "a calculated one from the Open Quantum Materials Database", "space_group": "Cmcm", "cell": {"a": 4.459, "b": 14.125, "c": 12.678}, "sites": [["Ba", "4a", 0, 0, 0], ["Ba", "4c", 0, 0.2517, 0.25], ["Mn", "4c", 0, 0.5366, 0.25], ["Se", "4c", 0, 0.9335, 0.25], ["Se", "8f", 0, 0.3554, 0.5948]]}}, "notes_on_the_results": {"notes": ["In a separate calculation of its elastic constants at 0 K, a strain lowered the structure's energy, so it came out mechanically unstable. These values are for it undistorted.", "Through its 6 Se, Ba1 shares edges with 4 Ba and 4 Mn, and corners with 10 Ba (Ba–Se–Ba 102 to 163°). Through its 6 Se, Ba2 shares faces with 2 Ba, edges with 2 Ba and 3 Mn, and corners with 8 Ba (Ba–Se–Ba 102 to 163°) and 2 Mn. Through its 4 Se, Mn shares edges with 7 Ba, and corners with 2 Ba and 2 Mn (Mn–Se–Mn 115°).", "The crystal lies 79 meV per atom above another structure of this formula, a measured one (COD 4344296) in space group Pnma. That structure has a formation energy of −1.942 eV per atom and 30.1 Å³ per atom, and is listed with 24 atoms in its primitive cell. On its own mesh of k-points, that structure's gap is 1.9 eV in r²SCAN+rVV10 (a full calculation may find another magnetic order, and a gap that differs by about 1 eV)."], "on_the_method": {"known_error": "On compounds with a large volume per atom in our tests, it missed measured formation enthalpies by 0.06 eV per atom and volumes by 1.7% on average. Its competing phases and elements may have used any of our builds. Put on one zero, their energies agreed within 0.13 meV per atom in nine of ten, but about one magnetic run in fifty ended in another state."}}, "run_times": {"relaxation_and_ground_state": ["The learned potential PET-OMat, first guess at the structure, which DFT may not use (12 atoms): 9 s on 4 vCPUs (AMD EPYC).", "r²SCAN+rVV10 single point, 8 runs (spin-polarised): from 15 s (12 atoms, 30 k-points, light settings) to 25 s (24 atoms, 12 k-points, light settings) on 4 vCPUs (AMD EPYC), summing to 2.7 min.", "r²SCAN+rVV10 single point, 7 runs (spin-polarised): from 9 s (24 atoms, 12 k-points, light settings) to 29 s (24 atoms, 48 k-points) on 16 vCPUs (AMD EPYC), summing to 97 s.", "r²SCAN+rVV10 relaxation, 2 runs (spin-polarised): 10 s (12 atoms, 24 k-points, 5 steps) and 19 s (24 atoms, 12 k-points, 4 steps) on 16 vCPUs (AMD EPYC).", "r²SCAN+rVV10 single point with band energies, 3 runs (24 atoms, 48 k-points, spin-polarised): from 55 s (bands at 31 k-points) to 83 s (bands at 68 k-points) on 16 vCPUs (AMD EPYC), summing to 3.5 min.", "Together these used 1.7 vCPU-hours."]}}